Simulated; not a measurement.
{"formula": "SrGa2S4", "space_group": "Cccm", "property": "relaxed structure and formation energy", "method": {"name": "r²SCAN", "program": "dft", "known_error": "On compounds other than oxides and halides in our tests, it missed measured formation enthalpies by 0.06 eV per atom and volumes by 1.6% on average. Its competing phases and elements may have used any of our builds. Put on one zero, their energies agreed within 0.13 meV per atom in nine of ten, but about one magnetic run in fifty ended in another state."}, "notes": ["A learned potential took the relaxation's first steps, and DFT finished it. No distortion of lower symmetry was looked for, except any that an order of spins or orbitals brings, so the crystal may be unstable against one.", "The hull is built from a list of measured and predicted phases of these elements, in the same method. Most of those were relaxed by a learned potential and then loosely by DFT, which in a few left the potential's cell as it was.", "A label such as S1 counts that element's sites, in the structure's order.", "A real form can lie above another if it is made at high pressure or temperature. DFT can also misrank two forms, as r²SCAN puts rutile above anatase, and hcp Co above bcc.", "The gap in r²SCAN is typically 20 to 30% too narrow, by our tests."], "values": {"formation_energy_eV_per_atom": -1.365, "energy_above_hull_meV_per_atom": 14, "cohesive_energy_eV_per_atom": 4.12, "band_gap_eV": 3.14, "gap_is_direct": false, "least_direct_gap_eV": 3.21, "density_g_per_cm3": 3.53, "volume_Å3_per_atom": 23.87, "magnetic_order": "none", "dimensions_of_bonding": 3, "is_polar": false, "nearest_neighbours_Å": {"Ga–S": 2.26, "Sr–S": 3.12}, "neighbours": {"Sr": "8 S (4 at 3.12 and 4 at 3.16 Å)", "Ga": "4 S (1 at 2.26, 2 at 2.29 and 1 at 2.32 Å) [GaS₄ tetrahedron, angles 97 to 121°]", "S1": "2 Ga at 2.29 Å (82° apart) and 2 Sr at 3.16 Å", "S2": "2 Ga at 2.26 and 2.32 Å (83° apart) and 2 Sr at 3.12 Å"}, "shortest_distances_of_other_pairs_Å": {"Ga–Ga": 3.01, "Sr–Ga": 3.82}, "lowest_mixture_of_other_formulas": [{"formula": "Sr2Ga2S5", "space_group": "Pbca", "share_of_atoms": 0.643, "formation_energy_eV_per_atom": -1.613, "structure_is_from": "the Materials Project"}, {"formula": "Ga2S3", "space_group": "Cc", "share_of_atoms": 0.357, "formation_energy_eV_per_atom": -0.813, "structure_is_from": "the Materials Project"}], "energy_above_that_mixture_meV_per_atom": -37}, "measured": ["Measured on SrGa2S4 (orthorhombic, Fddd): band gap 4.4 eV."], "structure": {"cell": {"a": 6.023, "b": 10.508, "c": 10.562}, "sites": [["Sr", "4a", 0, 0, 0.25], ["Ga", "8l", 0.0012, 0.2629, 0], ["S", "8k", 0.25, 0.25, 0.1636], ["S", "8l", 0.2318, 0.9133, 0]], "relaxed_in": "r²SCAN", "before_relaxation": {"source": "a calculated one from the Materials Project", "space_group": "Cccm", "cell": {"a": 6.021, "b": 10.504, "c": 10.567}, "sites": [["Sr", "4a", 0, 0, 0.25], ["Ga", "8l", 0.0013, 0.2628, 0], ["S", "8k", 0.25, 0.25, 0.1636], ["S", "8l", 0.2319, 0.9134, 0]]}}, "notes_on_the_results": {"notes": ["Through its 8 S, Sr shares edges with 2 Sr and 4 Ga, and corners with 4 Sr and 8 Ga. Through its 4 S, Ga shares edges with 2 Sr and 2 Ga, and corners with 4 Sr.", "The formation energy is relative to fcc Sr (ferromagnetic in r²SCAN, unlike the real metal; the moments lower that metal by about 8 meV per Sr atom), α-Ga and orthorhombic S₈.", "The crystal lies 14 meV per atom above another structure of this formula, one from the Materials Project in space group Fddd. That structure has a formation energy of −1.379 eV per atom and 23.7 Å³ per atom, and is listed with 56 atoms in its primitive cell. On its own mesh of k-points, that structure's gap is 3.3 eV in r²SCAN. The Materials Project or the COD lists a sample in that space group.", "The relaxed crystal is itself among the listed phases, one from the Materials Project, and the Materials Project or the COD lists a sample in its space group.", "No moments survive from a start with parallel spins.", "The band gap is indirect, from the zone-boundary point k = (0, 0, 0.5) to the zone-boundary point k = (0, 1, 0). The least direct gap lies at the zone-boundary point k = (0, 1, 0). Here k is in the reciprocal axes of the conventional cell."]}, "run_times": {"relaxation_and_ground_state": ["r²SCAN single point, 2 runs (14 atoms): 13 s (108 k-points) and 14 s (32 k-points, spin-polarised) on 4 vCPUs (AMD EPYC).", "r²SCAN relaxation (14 atoms, 32 k-points, 5 steps): 13 s on 4 vCPUs (AMD EPYC).", "r²SCAN single point with band energies (14 atoms, 32 k-points, bands at 57 k-points): 9 s on 16 vCPUs (AMD EPYC).", "r²SCAN single point with band energies, 2 runs (14 atoms, 32 k-points): 9 s (bands at 7 k-points) and 12 s (bands at 15 k-points) on 4 vCPUs (AMD EPYC).", "Together these used 6.5 vCPU-minutes."]}}